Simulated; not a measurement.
{"formula": "YNi2IrB", "space_group": "P4/mmm", "property": "Mössbauer parameters", "of": {"nucleus": "193Ir"}, "method": {"name": "r²SCAN", "program": "dft", "known_error": "These runs use the DFT code's usual PAW data, as the ground state did."}, "notes": ["The hyperfine field rests on the calculated magnetic order, leaves out its orbital and dipolar parts, which can be as large, and isn't given as a value. It has hardly been tested at this nucleus, and may be several times off.", "Spin–orbit coupling is left out, which can move the gradients at and beside Ir. In our tests it moved some heavy elements' by next to nothing, and Bi's in Bi₂Se₃ by over half.", "The gradients are those of the magnetic state, whose order, uneven filling of the orbitals or slight distortion can give a site a gradient or an asymmetry that the structure's symmetry forbids."], "caution": "The crystal's structure or ground state is in some doubt; see the notes after the results.", "structure": {"cell": {"a": 4.06, "c": 4.114}, "sites": [["Y", "1a", 0, 0, 0], ["Ni", "2e", 0, 0.5, 0.5], ["Ir", "1c", 0.5, 0.5, 0], ["B", "1d", 0.5, 0.5, 0.5]], "relaxed_in": "r²SCAN", "starting_structure": "a calculated one from the Alexandria database"}, "values": {"sites": {"Ir": {"isomer_shift_mm_per_s": 0.95, "quadrupole_splitting_mm_per_s": -4.03, "Vzz_1e21_V_per_m2": -26.2, "asymmetry": 0, "Vzz_axis": "along c (towards a neighbouring B)", "contact_hyperfine_field_T": null}}}, "ground_state": {"method": "r²SCAN", "program": "dft", "energy_above_hull_meV_per_atom": 95, "magnetic_order": "antiferromagnetic"}, "notes_on_the_results": {"notes": ["The parameters are for atoms at rest. Velocities are for the γ ray of 73 keV. The splitting has the sign of eQVzz, for the ground level's tabulated quadrupole moment Q of +751 mb (Stone, IAEA, INDC(NDS)-0833, 2021).", "At Ir the calculation gives a contact hyperfine field of zero.", "By Löwdin's projections in the DFT code, Ir's d orbitals hold 8.01 electrons, and dxy + dx²−y² − (dxz + dyz)/2 − dz² is +0.45, with z along the axis of Vzz. These counts move charge from anions to cations, so they compare only between sites with like neighbours, and to about 0.03 electron. A positive imbalance makes Vzz more positive, but uneven p orbitals, which aren't counted, often outweigh it.", "The isomer shift is against Ir metal, from the density at the nucleus by a straight line that is fitted to the measured shifts of 7 sites. So few sites make the known error itself unsure, and five of them are complex ions, which we calculated in salts of our own choice.", "The remaining notes are on the crystal's structure and ground state.", "Only some starts reach its moments, and DFT often gives such a metal moments that the real one lacks, so this one's may not be real."]}, "run_times": {"this_property": ["r²SCAN single point with electric field gradients (5 atoms, 5,488 k-points, spin-polarised): 2.5 min on 4 vCPUs (Intel Xeon).", "r²SCAN single point with electric field gradients on a coarser k-mesh as a check (5 atoms, 2,662 k-points, spin-polarised): 1.9 min on 4 vCPUs (Intel Xeon).", "r²SCAN single point (5 atoms, 1,296 k-points, spin-polarised): 96 s on 4 vCPUs (Intel Xeon).", "Together these used 24 vCPU-minutes."]}}